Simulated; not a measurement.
{"formula": "Au4Sn", "space_group": "C2/m", "property": "Mössbauer parameters", "of": {"nucleus": "119Sn"}, "method": {"name": "r²SCAN", "program": "dft", "known_error": "In our tests its isomer shifts missed 27 measured ones by 0.12 mm/s on average, and its splittings were typically a quarter off, and too large for tin(II)."}, "notes": ["The parameters are for atoms at rest. Velocities are for the γ ray of 23.87 keV. The splitting has the sign of eQVzz, for the excited level's tabulated quadrupole moment Q of −132 mb (Stone, IAEA, INDC(NDS)-0833, 2021).", "The isomer shift is against CaSnO₃ or SnO₂, from the density at the nucleus by a straight line that is fitted to the measured shifts of 27 sites. How well it ranks similar crystals hasn't been tested.", "Spin–orbit coupling is left out, which can move the gradients at and beside Au and Sn. In our tests it moved some heavy elements' by next to nothing, and Bi's in Bi₂Se₃ by over half.", "Where the asymmetry is near 1, the signs and Vzz's axis say little."], "values": {"sites": {"Sn": {"isomer_shift_mm_per_s": 2.34, "quadrupole_splitting_mm_per_s": 0.37, "Vzz_1e21_V_per_m2": 3.89, "asymmetry": 0.97}}}, "structure": {"cell": {"a": 9.415, "b": 4.043, "c": 6.628, "beta": 132.2}, "sites": [["Au", "4i", 0.1949, 0, 0.7998], ["Au", "4i", 0.3932, 0, 0.5865], ["Sn", "2a", 0, 0, 0]], "relaxed_in": "r²SCAN", "starting_structure": "a calculated one from the Alexandria database"}, "ground_state": {"method": "r²SCAN", "program": "dft", "energy_above_hull_meV_per_atom": 57, "magnetic_order": "none"}, "notes_on_the_results": {"notes": ["At Sn the asymmetry is so near 1 that the quadrupole splitting and Vzz have no sign.", "By Löwdin's projections, Sn's valence shell holds 1.72 s and 2.85 p electrons, of which the p orbital along the axis of Vzz holds 0.98 electrons, and the two across it 0.94 each on average. These counts move charge from anions to cations, so they compare only between sites with like neighbours, and to about 0.03 electron. In our tests an imbalance of under 0.2 electron followed the gradient poorly. In a few test crystals an s electron was worth about +3.6 mm/s of shift, and a p electron −0.4."]}, "run_times": {"this_property": ["r²SCAN single point with electric field gradients, 2 runs (5 atoms): 15 s (2,048 k-points) and 28 s (4,400 k-points) on 16 vCPUs (AMD EPYC).", "r²SCAN single point (5 atoms, 1,008 k-points): 34 s on 4 vCPUs (AMD EPYC).", "Together these used 14 vCPU-minutes."]}}